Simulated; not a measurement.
{"formula": "LaNi2Zn2", "space_group": "I4/mmm", "property": "plasma frequency and Fermi velocity", "method": {"name": "r²SCAN", "program": "The DFT code and BoltzTraP2 26.3.1", "known_error": "In our tests on 28 metals, its plasma frequencies missed the measured ones by 13% in the median and were mostly too high, most of all in the magnets Fe and FeSn, at 1.7 and 2.6 times the measured."}, "notes": ["BoltzTraP2 interpolated the bands from 210 irreducible k-points. The sums over the Fermi surface are at 300 K, without spin–orbit coupling. The plasma frequency is Drude's, unscreened. All electrons are taken to have one mean free path λ, which isn't calculated. Correlations that make electrons heavier are left out."], "values": {"plasma_frequency_eV": 4.93, "rms_fermi_velocity_1e5_m_per_s": 5.36, "resistivity_times_mean_free_path_1e-16_ohm_m2": 11.4, "lowest_plasma_frequency_eV": 3.93, "highest_plasma_frequency_eV": 5.36, "resistivity_times_mean_free_path_along_best_axis_1e-16_ohm_m2": 9.67, "resistivity_times_mean_free_path_along_worst_axis_1e-16_ohm_m2": 17.7}, "structure": {"cell": {"a": 3.98, "c": 10.692}, "sites": [["La", "2a", 0, 0, 0], ["Ni", "4e", 0, 0, 0.3876], ["Zn", "4d", 0, 0.5, 0.25]], "relaxed_in": "r²SCAN", "starting_structure": "a calculated one from the Open Quantum Materials Database"}, "ground_state": {"method": "r²SCAN", "program": "dft", "energy_above_hull_meV_per_atom": 64, "magnetic_order": "none"}, "notes_on_the_results": {"notes": ["The plasma frequency is 5.36 eV in the ab plane and 3.93 along c, with a root mean square of 4.93. On their own k-mesh, these sums have 0.55 states per eV and atom at the Fermi level.", "The resistivity times λ is 9.67 × 10⁻¹⁶ Ω m² in the ab plane and 17.7 along c, with a harmonic mean of 11.4."]}, "run_times": {"this_property": ["r²SCAN single point with band energies, 3 runs (5 atoms, 512 k-points): from 10 s (bands at 89 k-points) to 39 s (bands at 320 k-points) on 4 vCPUs, summing to 60 s.", "BoltzTraP2, band interpolation and Boltzmann transport, 2 runs (5 atoms, 5 bands): 7 s (89 irreducible k-points) and 7 s (210 irreducible k-points) on 4 vCPUs (Intel Xeon).", "Together these used 4.9 vCPU-minutes."]}}